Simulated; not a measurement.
{"property": "binding of a point defect to a dislocation", "host": "CdTe", "host_structure": "zinc-blende", "dislocation": "Frank partial of interstitial type", "burgers_vector": "1/3⟨111⟩, 3.79 Å long", "line": "⟨110⟩", "fault_plane": "{111}", "core": "Cd core", "form": "a bonding that the learned potential proposed", "defect": "Cl in place of Te", "series": ["Substitutes for Te, and its vacancy, at the Frank partial of interstitial type (Cd core) in CdTe, by defect", "Cl in place of Te at the dislocations of CdTe, by dislocation"], "definition": "The defect's energy in the perfect crystal less that at its best place found at the core, each over the same cell without it, so that a positive value means attraction. The defect is defined by the atoms added and removed, and may take any shape. The main value has the Fermi level 65% of the way up each method's own gap, which is about as near to the middle as the clean cores stay neutral in HSE06, and on each side the charge that HSE06 makes stable there, among those found. The cores' own bands keep their filling.", "cell": "A periodic cell of 624 atoms, 18.5 Å long along the line, has two straight dislocations of opposite sign, joined by a ribbon of extrinsic stacking fault. Each lies 24 Å from the nearest other, and the cell was strained to cancel its mean stress, except along the line. The two cores are chemically unlike, and can carry opposite charges, which shifts each one's electrostatic potential. One dislocation takes the defect.", "method": "Plane-wave PAW DFT in our DFT code, at 0 K, with no vibrations or spin–orbit coupling. Every run has a cutoff of 330 eV (the middle of its fade, and below the program's default for many elements), with our DFT code's larger frozen core for Cd and Te, and Gaussian smearing of 0.01 eV. r²SCAN relaxed the structures, at its own lattice. The values in HSE06 and a dielectric-dependent r²SCAN hybrid (13.3% exact exchange, which is 1/ε∞ in r²SCAN) are single points on those. Each supercell's energy follows our DFT code's search for lower electronic states, magnetic ones included. The reference is a perfect supercell of 576 atoms with the same length along the line. Forces are under 0.02 eV/Å, at the k-point (¼, ¼, ¼). Charged cells have Kumagai and Oba's correction, with r²SCAN's static permittivity (a mean of 10.7), and the two cells are aligned by the potential at the atoms farthest from the cores. A charge counts only where our own test finds its carriers bound to the defect, and not spread through the cell or along a core. A carrier that only a hybrid's own relaxation would trap is missed.", "search": "At the core the learned potential PET-MAD made 62 relaxations, from unlike sites and from random leaps. At each charge of the main search another learned potential relaxed 42 starts. DFT relaxed 36 structures: the lowest of those and some sites picked for their strain or bonding, and at other charges its own lowest and some with a bond opened. The perfect crystal was searched likewise, with 9 in DFT.", "known_errors": "This kind of calculation missed its small check against measurements. In Si, r²SCAN binds neutral O 44% and neutral B 90% more strongly than measured, and neutral Au 53% more weakly, though measurements average over sites. A weaker check of sites, mostly against images of nitride alloys, passed with 9 of 10: in eight cases in GaN, AlN and diamond (four from one experiment) r²SCAN puts the solute on the observed side of the core, as its size alone would, and in GaN it picks the dislocation that gathers more Al, but not the one that gathers more Mg. Binding energies in other hosts, and the charge levels, are unchecked. In 15 repeats, a cell with 1.8 times the atoms changed r²SCAN's binding by 0.025 eV (3%) on average, and by up to 0.08 eV (20%) for a charged dopant in GaAs. In 5, a longer line changed it by 0.016 eV (1%) on average. In 29 random cases, two searches from different seeds, one twice as wide and neither with exchanges of atoms, gave main values within 0.05 eV in 25. For a vacancy and an interstitial in SiC they differed by 0.6 and 0.7 eV (19 and 66%). In 6 cases the energy at some charge differed by over 0.1 eV, so the other charges and the levels are less sure. On 67 bindings in 14 semiconductors, r²SCAN in VASP differed by 0.024 eV (2%) on average, and at most by 0.18 eV (43%), for Cu in InP. That leaves out five in which VASP ended in another spin state, and those in which it gave no value. In 58 tests of r²SCAN, PBEsol and RPBE on small cells, these settings gave forces within 0.5% of those at 600 eV with the default cores.", "doubts": ["A charged defect's binding here includes the electrostatic potential of a charged line, which depends on the distance to the other core, and in a real crystal on its screening."], "charge": {"at_the_core": 1, "in_the_perfect_crystal": 1}, "binding_energy_eV": {"r²SCAN": 0.71, "HSE06": 0.68, "dielectric-dependent r²SCAN hybrid": 0.71}, "agreement": "All find attraction. They span 0.03 eV, or 4% of their mean size.", "by_charge": {"+3": {"r²SCAN at the core": "3 Cd at 2.64–2.69 Å, 0.0 μB, but not stable while the clean core is neutral, so the core itself may hold these carriers", "r²SCAN in the perfect crystal": "not calculated"}, "+2": {"r²SCAN at the core": "3 Cd at 2.64–2.69 Å, 1.0 μB, but not stable while the clean core is neutral, so the core itself may hold these carriers", "r²SCAN in the perfect crystal": "not calculated"}, "+1": {"r²SCAN at the core": "4 Cd at 2.73–3.05 Å, 0.0 μB", "r²SCAN in the perfect crystal": "4 Cd at 2.91–2.92 Å, 0.0 μB", "binding_eV": {"r²SCAN": 0.71, "HSE06": 0.68}}, "0": {"r²SCAN at the core": "4 Cd at 2.64–3.18 Å, 1.0 μB, but not stable while the clean core is neutral, so the core itself may hold these carriers", "r²SCAN in the perfect crystal": "leaves electrons in a band"}, "−1": {"r²SCAN at the core": "4 Cd at 2.66–3.09 Å, 0.0 μB, but not stable while the clean core is neutral, so the core itself may hold these carriers", "r²SCAN in the perfect crystal": "leaves electrons in a band"}, "−3": {"r²SCAN at the core": "changes the other dislocation's bonds, probably by passing carriers to it", "r²SCAN in the perfect crystal": "not calculated"}}, "charge_levels": {"about": "Transitions between the charges that count, in eV above the perfect crystal's valence edge, so with no shallow, hydrogen-like ones. HSE06 has only the charges that r²SCAN makes stable, or nearly so, in or near its gap, at the core or in the crystal. The core's are given only within the window in which the clean core stays neutral, as judged by the clean array's bands and by opening or forming a bond to trap two carriers, with like trials of one.", "r²SCAN": {"crystal's_gap": 1.17, "in_the_perfect_crystal": "none found", "window": [0.67, 1.15], "at_the_core": "none found", "binding_eV_with_the_Fermi_level_at_the_window's_ends": [0.71, 0.71]}, "HSE06": {"crystal's_gap": 1.52, "in_the_perfect_crystal": "none found", "window": [0.93, 1.49], "at_the_core": "none found", "binding_eV_with_the_Fermi_level_at_the_window's_ends": [0.68, 0.68]}}, "by_place": {"about": "r²SCAN's binding at each unlike place that it relaxed, with the charge +1 there and in the perfect crystal. It leaves out 1 where the defect didn't hold that charge or the other dislocation changed, which may be lower.", "columns": ["x from the core's middle (Å)", "y", "the clean site's volume (% over the crystal's)", "nearest atoms", "binding (eV)"], "rows": [[3.9, 0.6, -9.7, "4 Cd at 2.73–3.05 Å", 0.71], [2.8, -3.0, -0.3, "3 Cd at 2.65–2.80 Å", 0.7], [2.8, -3.0, -0.3, "3 Cd at 2.65–2.80 Å", 0.69], [-2.0, -2.3, 2.9, "3 Cd at 2.60–2.98 Å", 0.25], [-3.2, 3.3, 6.2, "3 Cd at 2.69–2.81 Å", 0.07], [12.8, -10.8, 0.1, "4 Cd at 2.89–2.96 Å", 0.0, "between the dislocations"], [2.8, -3.0, -0.3, "3 Cd at 2.64–2.71 Å", -0.03]]}, "structures_in_r²SCAN": {"about": "Of the main states. Atoms are given in Å from the guest, with z along the line, and at the core y normal to {111}. The crystal's nearest neighbours are 2.84 Å apart. A Löwdin charge depends on its basis, and suits only a comparison of the two places.", "clean_core": {"period_ang": 4.64, "in_9.27_ang_of_line": {"rings_of_3_4_5_or_7_atoms": {"5": 2, "7": 4}, "atoms_without_their_four_usual_neighbours": {"Cd bonded to 1 Cd and 2 Te": 4}}, "shortest_and_longest_bonds_ang": {"Cd–Te": [2.79, 2.97], "Cd–Cd": [2.66, 2.66]}, "least_and_greatest_bond_angle_deg": [76, 154]}, "at_the_core": {"ang_from_the_core's_middle": 3.9, "side": "the extra half-plane's (compressed)", "clean_site's_Voronoi_volume_percent_over_the_crystal's": -9.7, "clean_site's_neighbours": {"Cd": 4}, "electron's_potential_energy_at_the_clean_site_over_the_far_atoms'_eV": 0.36, "nearest_atoms": "4 Cd at 2.73–3.05 Å", "ang_off_its_site": 0.32, "host_atoms_that_moved_over_0.3_bonds": 0, "Lowdin_charge_e": -0.69, "moment_added_to_the_cell_muB": 0.0, "charge_correction_eV": 0.06, "atoms": ["Cl 0.00 0.00 0.00", "Cd 1.05 0.90 -2.36", "Cd -0.06 -2.76 -0.08", "Cd 1.10 0.86 2.40", "Cd -2.94 0.53 -0.61", "Cd -3.65 -1.37 1.63", "Te -1.60 -3.33 2.17", "Te 3.67 -0.01 -2.31", "Te 3.72 -0.01 2.26", "Te 0.78 3.63 2.31", "Te 0.75 3.66 -2.28", "Te -1.44 -3.39 -2.41", "Cd -2.89 0.63 3.27", "Cd -3.46 -1.40 -2.42", "Te 2.54 -3.68 -0.01", "Te -3.15 3.19 0.14", "Cd -0.62 4.47 0.02", "Te -0.42 0.01 -4.55", "Te -0.36 0.02 4.60", "Cd 4.98 1.02 -0.04"]}, "in_the_perfect_crystal": {"nearest_atoms": "4 Cd at 2.91–2.92 Å", "ang_off_its_site": 0.0, "host_atoms_that_moved_over_0.3_bonds": 0, "Lowdin_charge_e": -0.69, "moment_added_to_the_cell_muB": 0.0, "charge_correction_eV": 0.06, "atoms": ["Cl 0.00 0.00 0.00", "Cd 2.74 0.97 0.00", "Cd 0.00 -2.91 0.00", "Cd -1.38 0.97 -2.39", "Cd -1.37 0.97 2.39", "Te 3.97 -0.02 -2.32", "Te 1.34 -3.74 -2.32", "Te 2.63 3.77 0.00", "Te -1.32 3.77 -2.28", "Te 3.97 -0.02 2.32", "Te -1.31 3.77 2.28", "Te -4.00 -0.02 -2.28", "Te 1.34 -3.74 2.32", "Te -4.00 -0.02 2.28", "Te -2.68 -3.74 0.00", "Te 0.02 -0.02 -4.61", "Te 0.02 -0.02 4.61"]}}, "run_times": ["r²SCAN relaxation of the host alone in the dipole's cell, with a search for lower electronic states, in our DFT code (624 atoms): 90 s on one H100.", "a search of a defect's sites and shapes, with the learned potential PET-MAD, 2 runs (576 to 624 atoms): 186 to 465 s each on 16 vCPUs (AMD EPYC, AMD EPYC 9755).", "r²SCAN relaxation of the defect in the dipole's cell, with a search for lower electronic states, in our DFT code, 36 runs (624 atoms): 91 to 647 s each on one H100.", "relaxations with a learned potential, and not DFT, 9 runs (576 to 624 atoms): 5 to 14 s each on one shared H100.", "r²SCAN relaxation of the host after the guest has left, in the dipole's cell, with a search for lower electronic states, in our DFT code, 10 runs (624 atoms): 97 to 162 s each on one H100.", "HSE06 single point of the defect in the dipole's cell, with a search for lower electronic states, in our DFT code, 3 runs (624 atoms): 214 to 222 s each on one H100.", "HSE06 single point of the host alone in the dipole's cell, with a search for lower electronic states, in our DFT code (624 atoms): 216 s on one H100.", "r²SCAN relaxation of carriers that the clean core traps, in the dipole's cell, with a search for lower electronic states, in our DFT code, 7 runs (624 atoms): 167 to 563 s each on one H100.", "HSE06 single point of carriers that the clean core traps, in the dipole's cell, with a search for lower electronic states, in our DFT code, 2 runs (624 atoms): 215 to 216 s each on one H100.", "dielectric-dependent r²SCAN hybrid single point of the defect in the dipole's cell, with a search for lower electronic states, in our DFT code (624 atoms): 296 s on one H100.", "dielectric-dependent r²SCAN hybrid single point of the host alone in the dipole's cell, with a search for lower electronic states, in our DFT code (624 atoms): 301 s on one H100.", "r²SCAN relaxation of the host alone in the perfect supercell, with a search for lower electronic states, in our DFT code (576 atoms): 61 s on one H100.", "r²SCAN relaxation of the defect in the perfect supercell, with a search for lower electronic states, in our DFT code, 9 runs (576 atoms): 69 to 101 s each on one H100.", "HSE06 single point of the defect in the perfect supercell, with a search for lower electronic states, in our DFT code (576 atoms): 181 s on one H100.", "HSE06 single point of the host alone in the perfect supercell, with a search for lower electronic states, in our DFT code (576 atoms): 135 s on one H200.", "dielectric-dependent r²SCAN hybrid single point of the defect in the perfect supercell, with a search for lower electronic states, in our DFT code (576 atoms): 247 s on one H100.", "dielectric-dependent r²SCAN hybrid single point of the host alone in the perfect supercell, with a search for lower electronic states, in our DFT code (576 atoms): 201 s on one H200."]}